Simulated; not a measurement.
{"material": "amorphous SiO₂/largely crystalline HfO₂ with an oxide layer of 75% Lu and 25% W", "family": "dipole layers between amorphous silica and largely crystalline hafnia", "design": {"dopant": "W", "codopant": "Lu", "share": 75}, "added_cations_1e14_per_cm2": {"Lu": 5.44, "W": 1.81}, "method": "Learned potentials made this structure. NEP89 quenched the two films, and PET-MAD relaxed them, and then, with every mass set to 25 u, melted the middle of the stack at 5000 K, held it at 3200 K for 4.5 ps, cooled it to 1400 K in 9 ps and then to 100 K, and relaxed it. r²SCAN at 500 eV (PAW, Γ point, dipole correction) then relaxed it for up to 12 steps, towards 0.12 eV/Å. Atoms tagged 0 stayed where the potentials put them, and those tagged 2 moved as one body. The undoped stacks' and crystalline oxides' values were calculated beforehand in the DFT code, with the same PAW files. A threshold shift is the vacuum step of a blank, which is the same stack with a layer of HfO₂, less this stack's.", "check_against_measurements": "This method missed its check: for six elements, differences between mean shifts were 0.32 V off, where 0.25 was allowed and predicting no change gives 0.44. That supports a large change's direction, and not its size. The other quantities are unchecked. No measured shift was compared for Lu. No measured shift was compared for W.", "limits": "There is no silicon channel, gate metal or fixed charge, and the layer was put at the interface by hand. The potentials have no explicit long-range electrostatics. PET-MAD's energies favour large dipoles more than r²SCAN's do, so it probably exaggerates differences between layers. The slab's free faces can set its gap. The melt's height is fixed by an assumed volume for each oxide, which the added thickness mostly repeats.", "note": "This is one small glass. Its step scatters from glass to glass by 0.6 to 1.2 V, depending on the layer, so only the mean of many is a prediction. A state's shares are as the DFT code divides it among the atoms, and another division would give other shares.", "zero_of_the_shifts": "The blank only adds HfO₂ to HfO₂, which should shift nothing, yet its vacuum step lies 0.26 ± 0.05 V from that of the stack with no layer, for an unknown cause. So the zero of these shifts is unsure by about that much, and those from the blank were mostly more negative than the measured ones. This layer's mean shift is negative from the blank and positive from the stack with no layer, so the calculation doesn't show which way it moves a threshold.", "threshold_shift_of_all_cells_V": {"mean": -0.104, "standard_error": 0.07, "cells": 127, "mean_from_the_stack_with_no_layer": 0.164}, "r2SCAN": {"vacuum_step_hafnia_less_silica_eV": -1.557, "slab_gap_eV": 3.665, "highest_filled_state_shares": {"O": 0.9, "Si": 0.03, "Hf": 0.0, "Lu": 0.07, "W": 0.0}, "lowest_empty_state_shares": {"O": 0.38, "Si": 0.0, "Hf": 0.05, "Lu": 0.03, "W": 0.54}, "threshold_shift_V": 0.823, "largest_force_left_eV_per_angstrom": 0.312, "dopants": {"Lu": {"effective_coordination_number": 5.61, "oxygen_bond_angstrom": 2.214, "share_of_its_oxygens_on_Si": 0.38, "share_of_its_oxygens_on_Hf": 0.52}, "W": {"effective_coordination_number": 4.46, "oxygen_bond_angstrom": 1.841, "share_of_its_oxygens_on_Si": 0.0, "share_of_its_oxygens_on_Hf": 0.5}}, "Si_O_Si_bridges": 41, "oxygens_on_one_Si": 13, "O_O_bonds": 0}, "structure_from_the_learned_potentials": {"cell_angstrom": [10.5, 10.5, 30.0], "elements": "O O Si O O O O O O O Si O O O Si Si O O Si Si O O Si Si O O Si O Si Si O Si Si Si Si Si O Si Si O Si O Si O O O O O Si O O O O O O Si O O O O O O O Si O O Si O O O O O O Hf Hf Hf O O O Hf O O O O O Hf O O O Hf Hf Hf O O O Hf O O O O O Hf O O O O O O O Hf O O O O Hf O Hf O O Hf Hf O O O Hf O O O O O Hf O Hf Hf Hf Hf O Hf O O O Hf O Hf Lu O Lu Lu O Lu O O O O W Lu O O W O O O O O Lu O O", "tags": "10100010110100101111011010000011100011111111101011110000100000100001011122112221211122111112122221211212212122121111121221112222222111121112222111111111111111111111111", "positions_angstrom": [[8.929, 8.889, 10.435], [10.096, 2.97, 6.392], [0.165, 9.393, 11.099], [10.276, 7.886, 8.516], [8.275, 9.634, 7.872], [0.673, 5.413, 7.634], [8.341, 4.949, 10.644], [6.567, 9.819, 5.727], [1.125, 6.284, 10.035], [0.745, 8.278, 12.007], [7.968, 6.648, 6.741], [10.11, 5.915, 18.511], [10.433, 0.871, 7.937], [6.603, 4.826, 8.733], [8.942, 1.051, 15.369], [10.237, 1.318, 6.382], [10.276, 0.55, 16.162], [7.717, 3.728, 13.451], [3.589, 10.436, 15.33], [1.569, 5.066, 10.978], [8.426, 7.992, 5.886], [3.504, 2.201, 11.614], [6.267, 3.44, 12.872], [3.906, 7.888, 8.291], [2.17, 5.674, 12.316], [9.047, 0.356, 5.758], [1.273, 0.52, 8.768], [5.052, 3.951, 6.912], [8.095, 9.594, 6.259], [8.754, 8.41, 8.824], [6.098, 3.741, 11.24], [4.664, 8.865, 11.188], [3.172, 2.635, 10.091], [2.573, 0.771, 6.228], [4.541, 2.48, 7.363], [5.128, 10.182, 6.393], [3.976, 7.885, 12.254], [9.03, 1.174, 12.221], [7.638, 9.144, 11.663], [7.927, 10.246, 15.496], [6.73, 5.0, 10.361], [8.032, 8.233, 12.871], [4.32, 1.213, 12.627], [2.812, 4.232, 10.257], [0.31, 4.091, 11.176], [2.347, 10.496, 7.664], [5.731, 1.896, 13.012], [4.578, 6.407, 8.143], [9.413, 3.76, 10.429], [8.937, 2.386, 11.152], [5.903, 6.238, 10.897], [7.743, 0.229, 11.929], [7.896, 7.128, 8.31], [5.435, 1.147, 7.074], [3.135, 2.264, 6.567], [9.962, 4.317, 7.355], [6.282, 8.845, 10.889], [4.354, 2.448, 8.969], [2.32, 7.533, 8.053], [6.473, 6.124, 6.384], [8.878, 5.3, 6.631], [1.109, 0.936, 5.547], [4.004, 8.584, 9.737], [0.96, 6.769, 8.528], [9.624, 3.639, 8.801], [4.681, 8.892, 7.278], [5.628, 5.337, 7.535], [1.866, 1.81, 9.554], [3.78, 10.468, 5.468], [4.428, 10.361, 11.764], [10.314, 0.273, 11.812], [0.993, 9.807, 9.787], [5.797, 5.597, 22.521], [7.052, 2.095, 24.102], [6.545, 9.761, 17.068], [5.85, 2.05, 20.429], [8.52, 5.599, 22.707], [5.798, 2.096, 22.52], [5.76, 0.346, 24.477], [0.974, 9.421, 16.377], [5.758, 7.352, 24.477], [4.546, 0.305, 20.758], [4.955, 9.452, 18.507], [9.618, 1.952, 18.969], [0.505, 3.848, 24.469], [9.637, 7.348, 22.995], [7.369, 6.36, 19.711], [4.519, 3.703, 20.89], [7.307, 0.907, 18.032], [3.449, 0.443, 18.722], [0.722, 8.816, 20.316], [7.054, 9.094, 24.102], [10.193, 9.308, 18.627], [3.273, 2.098, 22.716], [5.801, 9.092, 22.519], [9.635, 3.847, 22.994], [0.506, 0.347, 24.469], [6.909, 3.602, 19.835], [8.522, 9.096, 22.708], [1.753, 4.075, 20.288], [7.186, 0.462, 20.684], [4.384, 7.35, 23.007], [4.723, 7.005, 16.8], [8.202, 7.346, 24.525], [2.947, 3.848, 24.529], [4.932, 7.429, 20.766], [5.759, 3.85, 24.477], [2.089, 1.842, 19.238], [8.2, 3.848, 24.521], [1.797, 9.096, 24.102], [9.805, 3.892, 20.895], [0.505, 7.347, 24.469], [2.786, 0.348, 16.76], [1.338, 5.984, 15.041], [5.827, 5.458, 20.392], [2.596, 9.188, 14.996], [0.482, 2.31, 20.386], [0.548, 5.592, 22.513], [6.819, 6.084, 14.999], [1.798, 5.595, 24.101], [7.054, 5.598, 24.102], [9.867, 7.379, 20.905], [5.097, 10.139, 15.775], [2.138, 5.03, 17.726], [9.636, 0.348, 22.996], [3.27, 9.1, 22.716], [2.946, 0.348, 24.531], [3.271, 5.599, 22.715], [0.545, 2.095, 22.514], [8.202, 0.346, 24.524], [4.386, 0.348, 23.008], [10.181, 0.287, 20.855], [8.257, 6.652, 17.978], [5.912, 9.202, 20.363], [8.736, 0.087, 19.317], [4.387, 3.85, 23.005], [2.392, 9.399, 19.345], [3.277, 3.794, 19.025], [4.369, 5.476, 19.043], [0.547, 9.093, 22.514], [8.518, 2.097, 22.708], [1.799, 2.097, 24.101], [2.945, 7.348, 24.53], [0.381, 5.643, 20.368], [8.529, 8.132, 14.878], [1.819, 7.04, 20.125], [1.989, 7.564, 13.59], [3.281, 7.333, 18.481], [4.732, 4.299, 16.343], [4.34, 5.743, 12.215], [4.628, 2.17, 18.753], [7.421, 8.028, 16.733], [9.447, 6.479, 16.096], [7.463, 8.966, 19.078], [5.072, 5.794, 15.503], [8.04, 2.992, 18.037], [7.641, 4.917, 17.294], [3.854, 6.437, 14.319], [0.719, 5.677, 16.651], [0.094, 8.577, 14.89], [3.542, 0.931, 14.044], [10.392, 4.122, 16.384], [8.295, 2.421, 15.984], [5.191, 4.421, 13.602], [8.41, 4.516, 15.257], [1.494, 7.599, 17.218], [9.226, 1.413, 13.797]]}, "structure_after_r2SCAN": {"cell_angstrom": [10.5, 10.5, 30.0], "elements": "O O Si O O O O O O O Si O O O Si Si O O Si Si O O Si Si O O Si O Si Si O Si Si Si Si Si O Si Si O Si O Si O O O O O Si O O O O O O Si O O O O O O O Si O O Si O O O O O O Hf Hf Hf O O O Hf O O O O O Hf O O O Hf Hf Hf O O O Hf O O O O O Hf O O O O O O O Hf O O O O Hf O Hf O O Hf Hf O O O Hf O O O O O Hf O Hf Hf Hf Hf O Hf O O O Hf O Hf Lu O Lu Lu O Lu O O O O W Lu O O W O O O O O Lu O O", "tags": "10100010110100101111011010000011100011111111101011110000100000100001011122112221211122111112122221211212212122121111121221112222222111121112222111111111111111111111111", "positions_angstrom": [[8.931, 8.938, 10.416], [10.096, 2.97, 6.392], [0.197, 9.394, 11.055], [10.276, 7.886, 8.516], [8.275, 9.634, 7.872], [0.673, 5.413, 7.634], [8.347, 4.956, 10.653], [6.567, 9.819, 5.727], [1.061, 6.308, 10.041], [0.712, 8.271, 11.99], [7.968, 6.648, 6.741], [10.168, 6.134, 18.273], [10.433, 0.871, 7.937], [6.603, 4.826, 8.733], [9.214, 1.262, 15.234], [10.237, 1.318, 6.382], [10.519, 0.756, 16.046], [7.665, 3.707, 13.341], [3.731, 10.498, 15.179], [1.592, 5.082, 10.925], [8.426, 7.992, 5.886], [3.464, 2.339, 11.572], [6.201, 3.4, 12.827], [3.906, 7.888, 8.291], [2.315, 5.701, 12.196], [9.047, 0.356, 5.758], [1.273, 0.52, 8.768], [5.052, 3.951, 6.912], [8.095, 9.594, 6.259], [8.754, 8.41, 8.824], [5.98, 3.921, 11.251], [4.654, 8.924, 11.172], [3.132, 2.677, 10.027], [2.573, 0.771, 6.228], [4.541, 2.48, 7.363], [5.128, 10.182, 6.393], [4.076, 7.927, 12.289], [9.163, 1.226, 12.169], [7.665, 9.178, 11.651], [8.198, 10.456, 15.31], [6.75, 5.087, 10.343], [8.01, 8.136, 12.772], [4.26, 1.268, 12.499], [2.728, 4.254, 10.064], [0.314, 4.127, 11.198], [2.347, 10.496, 7.664], [5.747, 1.83, 12.789], [4.578, 6.407, 8.143], [9.432, 3.782, 10.418], [8.948, 2.375, 11.06], [6.009, 6.388, 10.857], [7.899, 0.209, 12.091], [7.896, 7.128, 8.31], [5.435, 1.147, 7.074], [3.135, 2.264, 6.567], [9.962, 4.317, 7.355], [6.27, 9.051, 10.905], [4.354, 2.448, 8.969], [2.32, 7.533, 8.053], [6.473, 6.124, 6.384], [8.878, 5.3, 6.631], [1.109, 0.936, 5.547], [4.012, 8.548, 9.744], [0.96, 6.769, 8.528], [9.624, 3.639, 8.801], [4.681, 8.892, 7.278], [5.628, 5.337, 7.535], [1.843, 1.806, 9.553], [3.78, 10.468, 5.468], [4.223, 10.423, 11.618], [10.418, 0.311, 11.723], [1.034, 9.765, 9.745], [6.072, 5.61, 22.172], [7.327, 2.108, 23.753], [6.78, 9.995, 16.787], [6.206, 2.076, 20.039], [8.795, 5.612, 22.358], [6.073, 2.108, 22.171], [6.035, 0.359, 24.128], [1.157, 9.572, 16.352], [6.033, 7.365, 24.128], [4.885, 0.293, 20.424], [5.244, 9.434, 18.225], [10.019, 2.0, 18.664], [0.78, 3.86, 24.12], [9.911, 7.36, 22.646], [7.378, 6.726, 19.445], [4.825, 3.662, 20.542], [7.539, 1.175, 17.896], [3.776, 0.459, 18.533], [0.931, 8.854, 20.01], [7.329, 9.107, 23.753], [10.486, 9.418, 18.245], [3.547, 2.111, 22.368], [6.075, 9.105, 22.17], [9.909, 3.86, 22.645], [0.781, 0.36, 24.12], [7.226, 3.731, 19.596], [8.797, 9.109, 22.36], [1.99, 4.135, 19.797], [7.505, 0.414, 20.412], [4.659, 7.363, 22.658], [4.839, 6.914, 16.662], [8.476, 7.358, 24.176], [3.221, 3.86, 24.18], [5.052, 7.491, 20.477], [6.033, 3.862, 24.128], [2.452, 1.864, 18.988], [8.474, 3.86, 24.172], [2.072, 9.109, 23.753], [10.07, 3.927, 20.55], [0.779, 7.36, 24.12], [2.962, 0.409, 16.607], [1.253, 5.993, 14.797], [6.031, 5.474, 20.08], [2.832, 9.184, 14.909], [0.848, 2.387, 20.067], [0.823, 5.604, 22.164], [6.673, 5.89, 14.864], [2.073, 5.608, 23.752], [7.328, 5.61, 23.753], [10.085, 7.429, 20.577], [5.282, 10.335, 15.552], [2.212, 5.09, 17.405], [9.91, 0.361, 22.647], [3.545, 9.113, 22.367], [3.22, 0.361, 24.182], [3.545, 5.612, 22.366], [0.82, 2.108, 22.166], [8.476, 0.359, 24.175], [4.661, 0.361, 22.659], [10.45, 0.29, 20.532], [8.307, 6.896, 17.681], [6.261, 9.13, 20.02], [9.02, 0.224, 19.002], [4.661, 3.862, 22.656], [2.629, 9.429, 19.07], [3.594, 3.808, 18.475], [4.49, 5.526, 18.85], [0.822, 9.105, 22.165], [8.793, 2.109, 22.359], [2.074, 2.11, 23.752], [3.219, 7.36, 24.181], [0.624, 5.67, 20.02], [8.778, 8.371, 14.674], [2.034, 7.09, 19.883], [2.069, 7.63, 13.532], [3.513, 7.428, 18.341], [4.531, 4.191, 16.506], [4.468, 5.762, 12.213], [4.96, 2.154, 18.407], [7.409, 8.175, 16.324], [9.472, 6.651, 15.837], [7.808, 9.091, 18.611], [4.998, 5.613, 15.455], [8.542, 3.274, 17.844], [7.702, 5.108, 17.128], [3.828, 6.344, 14.3], [0.789, 5.821, 16.49], [0.317, 8.793, 14.801], [3.538, 1.03, 13.939], [10.32, 4.284, 16.432], [8.473, 2.588, 15.812], [5.067, 4.24, 13.645], [8.457, 4.662, 15.044], [1.638, 7.619, 17.014], [9.521, 1.634, 13.678]]}, "run_times": ["melt and quench of 2 cells with the learned potential PET-MAD, 64 runs (167 atoms): 3,317 to 6,830 s each on 4 vCPUs (AMD EPYC).", "r²SCAN relaxation, 128 runs (167 atoms): 148 to 882 s each on 16 vCPUs (AMD EPYC, Intel Xeon).", "HSE06 single point, 4 runs (167 atoms): 535 to 853 s each on 16 vCPUs (AMD EPYC, Intel Xeon)."]}